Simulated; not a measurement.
{"material": "amorphous SiO₂/largely crystalline HfO₂ with an oxide layer of 75% Rb and 25% Y", "family": "dipole layers between amorphous silica and largely crystalline hafnia", "design": {"dopant": "Rb", "codopant": "Y", "share": 25}, "added_cations_1e14_per_cm2": {"Rb": 5.44, "Y": 1.81}, "method": "Learned potentials made this structure. NEP89 quenched the two films, and PET-MAD relaxed them, and then, with every mass set to 25 u, melted the middle of the stack at 5000 K, held it at 3200 K for 4.5 ps, cooled it to 1400 K in 9 ps and then to 100 K, and relaxed it. r²SCAN at 500 eV (PAW, Γ point, dipole correction) then relaxed it for up to 12 steps, towards 0.12 eV/Å. Atoms tagged 0 stayed where the potentials put them, and those tagged 2 moved as one body. The undoped stacks' and crystalline oxides' values were calculated beforehand in the DFT code, with the same PAW files. A threshold shift is the vacuum step of a blank, which is the same stack with a layer of HfO₂, less this stack's.", "check_against_measurements": "This method missed its check: for six elements, differences between mean shifts were 0.32 V off, where 0.25 was allowed and predicting no change gives 0.44. That supports a large change's direction, and not its size. The other quantities are unchecked. No measured shift was compared for Rb. Measured with Y alone, in other stacks: −0.14 V for 0.1 nm of its oxide, and −0.22 V for 0.7 nm (Zheng et al., IEEE Transactions on Electron Devices, 2022).", "limits": "There is no silicon channel, gate metal or fixed charge, and the layer was put at the interface by hand. The potentials have no explicit long-range electrostatics. PET-MAD's energies favour large dipoles more than r²SCAN's do, so it probably exaggerates differences between layers. The slab's free faces can set its gap. The melt's height is fixed by an assumed volume for each oxide, which the added thickness mostly repeats.", "note": "This is one small glass. Its step scatters from glass to glass by 0.6 to 1.2 V, depending on the layer, so only the mean of many is a prediction. A state's shares are as the DFT code divides it among the atoms, and another division would give other shares.", "zero_of_the_shifts": "The blank only adds HfO₂ to HfO₂, which should shift nothing, yet its vacuum step lies 0.26 ± 0.05 V from that of the stack with no layer, for an unknown cause. So the zero of these shifts is unsure by about that much, and those from the blank were mostly more negative than the measured ones.", "threshold_shift_of_all_cells_V": {"mean": -1.668, "standard_error": 0.107, "cells": 122, "mean_from_the_stack_with_no_layer": -1.406}, "r2SCAN": {"vacuum_step_hafnia_less_silica_eV": 0.756, "slab_gap_eV": 3.402, "highest_filled_state_shares": {"O": 0.95, "Si": 0.0, "Hf": 0.04, "Rb": 0.0, "Y": 0.0}, "lowest_empty_state_shares": {"O": 0.58, "Si": 0.1, "Hf": 0.05, "Rb": 0.2, "Y": 0.07}, "threshold_shift_V": -1.672, "largest_force_left_eV_per_angstrom": 0.106, "dopants": {"Rb": {"effective_coordination_number": 5.46, "oxygen_bond_angstrom": 2.901, "share_of_its_oxygens_on_Si": 0.47, "share_of_its_oxygens_on_Hf": 0.65}, "Y": {"effective_coordination_number": 4.8, "oxygen_bond_angstrom": 2.207, "share_of_its_oxygens_on_Si": 0.3, "share_of_its_oxygens_on_Hf": 0.8}}, "Si_O_Si_bridges": 44, "oxygens_on_one_Si": 8, "O_O_bonds": 0}, "structure_from_the_learned_potentials": {"cell_angstrom": [10.5, 10.5, 30.0], "elements": "O O O O O O O O O O Si O O Si O Si O Si Si Si O O Si O Si Si O O O O O O O O O Si Si Si Si O O O O Si Si Si Si O O O O O O Si O Si Si Si O Si Si O O O Si O O O O O O O O O Hf O O Hf O O O O Hf Hf O Hf Hf O O O O O O O Hf Hf Hf O O O Hf O O O O Hf O O O O O Hf Hf O O O O Hf O O O Hf Hf O O Hf Hf O O O Hf O Hf O O Hf Hf O Hf O Hf O O O O Rb Rb Rb Rb O Y Y O O O O Rb Rb", "tags": "11111101011001100110110011000111111010000000110010101101010001010100000021221212222211112112111112211221111222121222221121212211222221111121221111111111111111", "positions_angstrom": [[1.162, 6.675, 11.211], [3.263, 7.257, 12.485], [10.162, 10.044, 11.167], [1.676, 0.425, 9.82], [9.738, 3.927, 10.8], [0.227, 5.959, 13.552], [4.453, 9.65, 7.022], [10.089, 8.181, 13.108], [8.537, 1.467, 6.574], [9.116, 6.42, 11.337], [2.604, 6.048, 11.591], [7.376, 3.233, 5.261], [0.946, 4.693, 7.262], [3.124, 3.14, 12.693], [5.704, 0.362, 10.98], [6.876, 3.673, 9.184], [5.668, 2.308, 6.786], [6.262, 10.181, 12.359], [1.828, 1.953, 10.4], [7.638, 4.477, 6.302], [7.433, 4.776, 10.209], [6.985, 2.121, 9.623], [7.037, 1.801, 6.046], [3.736, 7.984, 9.081], [9.834, 2.775, 11.959], [0.147, 10.329, 9.668], [4.227, 7.091, 6.675], [0.634, 2.072, 6.854], [2.06, 8.692, 7.156], [7.69, 9.595, 11.844], [2.44, 4.63, 12.367], [3.594, 5.765, 10.326], [8.683, 1.616, 11.723], [9.34, 0.083, 13.696], [5.456, 6.821, 13.78], [10.15, 5.696, 7.286], [8.082, 10.191, 14.683], [1.544, 3.213, 7.592], [5.978, 0.838, 9.433], [6.539, 0.26, 5.669], [0.088, 8.867, 8.988], [5.784, 6.479, 8.651], [7.687, 3.846, 7.8], [4.573, 2.698, 7.912], [4.851, 7.623, 12.573], [4.679, 6.858, 9.77], [0.469, 8.68, 7.406], [9.09, 5.178, 6.161], [5.482, 7.358, 11.091], [5.279, 3.87, 8.826], [6.747, 0.37, 13.814], [10.352, 9.984, 6.63], [3.16, 2.285, 11.278], [8.976, 0.053, 12.112], [9.738, 0.863, 8.761], [10.4, 6.866, 12.244], [5.798, 6.813, 7.044], [9.013, 5.255, 10.234], [4.536, 1.378, 8.867], [9.944, 0.983, 7.16], [3.575, 8.362, 7.492], [5.028, 9.229, 12.843], [6.461, 5.6, 6.215], [0.718, 2.027, 11.571], [6.073, 9.755, 6.885], [4.589, 3.285, 13.339], [9.519, 5.755, 8.779], [6.605, 8.215, 6.733], [3.15, 3.108, 7.251], [6.627, 10.364, 8.301], [1.504, 2.949, 9.179], [10.481, 7.232, 6.889], [4.619, 1.36, 22.922], [10.186, 8.311, 16.6], [1.117, 8.081, 24.312], [1.114, 9.335, 22.728], [2.454, 0.469, 20.676], [6.366, 5.497, 23.211], [7.913, 6.763, 16.966], [1.119, 6.61, 22.924], [6.365, 4.122, 24.682], [8.113, 9.337, 22.729], [9.866, 5.498, 23.211], [4.619, 2.83, 24.313], [10.303, 5.679, 16.195], [9.747, 6.579, 17.996], [1.03, 4.516, 20.48], [8.416, 0.328, 16.131], [8.116, 6.613, 22.921], [8.079, 5.928, 14.453], [0.473, 0.541, 18.398], [1.12, 4.084, 22.732], [2.742, 4.803, 15.597], [4.949, 0.174, 18.551], [9.481, 7.172, 14.911], [0.677, 1.233, 20.312], [9.505, 9.903, 17.696], [2.868, 1.682, 24.739], [2.866, 4.123, 24.69], [7.463, 2.799, 19.379], [8.309, 4.138, 20.585], [9.862, 1.683, 24.739], [2.868, 6.934, 24.739], [6.448, 5.079, 21.086], [10.034, 2.966, 20.561], [4.149, 3.546, 15.371], [8.286, 5.445, 18.982], [6.366, 9.374, 24.687], [8.117, 1.365, 22.913], [4.617, 6.612, 22.92], [4.887, 5.511, 18.96], [9.864, 0.247, 23.212], [4.647, 4.372, 20.545], [6.365, 6.931, 24.738], [9.866, 6.933, 24.738], [4.623, 9.336, 22.727], [4.614, 4.085, 22.73], [2.866, 0.248, 23.211], [4.778, 2.534, 19.86], [1.883, 2.917, 19.608], [1.116, 1.36, 22.928], [6.525, 6.592, 18.606], [4.618, 8.081, 24.311], [9.826, 5.447, 21.159], [2.867, 9.374, 24.68], [8.117, 2.831, 24.308], [6.336, 1.158, 19.51], [6.74, 7.944, 19.978], [8.117, 4.089, 22.726], [6.371, 1.68, 24.736], [8.116, 8.082, 24.313], [9.865, 4.125, 24.683], [6.369, 0.245, 23.211], [3.869, 2.088, 16.61], [0.776, 5.691, 18.892], [6.452, 6.473, 15.483], [8.14, 9.261, 20.568], [9.431, 8.359, 19.104], [1.117, 2.833, 24.316], [7.941, 10.462, 18.869], [2.868, 5.495, 23.216], [9.862, 9.374, 24.684], [9.751, 0.038, 21.086], [2.882, 5.258, 21.058], [7.826, 8.605, 14.837], [3.847, 8.446, 20.385], [2.834, 6.674, 17.395], [7.047, 4.044, 12.894], [5.097, 9.973, 16.017], [5.482, 7.382, 17.031], [3.27, 1.506, 18.64], [0.859, 4.295, 14.668], [9.79, 3.279, 13.454], [6.588, 0.082, 21.108], [2.258, 2.593, 13.943], [5.809, 4.611, 15.789], [8.216, 3.326, 16.722], [1.785, 10.131, 13.164]]}, "structure_after_r2SCAN": {"cell_angstrom": [10.5, 10.5, 30.0], "elements": "O O O O O O O O O O Si O O Si O Si O Si Si Si O O Si O Si Si O O O O O O O O O Si Si Si Si O O O O Si Si Si Si O O O O O O Si O Si Si Si O Si Si O O O Si O O O O O O O O O Hf O O Hf O O O O Hf Hf O Hf Hf O O O O O O O Hf Hf Hf O O O Hf O O O O Hf O O O O O Hf Hf O O O O Hf O O O Hf Hf O O Hf Hf O O O Hf O Hf O O Hf Hf O Hf O Hf O O O O Rb Rb Rb Rb O Y Y O O O O Rb Rb", "tags": "11111101011001100110110011000111111010000000110010101101010001010100000021221212222211112112111112211221111222121222221121212211222221111121221111111111111111", "positions_angstrom": [[1.105, 6.621, 11.18], [3.211, 7.253, 12.409], [10.149, 10.043, 11.168], [1.667, 0.421, 9.804], [9.712, 3.956, 10.838], [0.133, 5.879, 13.515], [4.453, 9.65, 7.022], [10.106, 8.158, 13.126], [8.537, 1.467, 6.574], [9.075, 6.472, 11.31], [2.563, 6.025, 11.538], [7.376, 3.233, 5.261], [0.946, 4.693, 7.262], [3.093, 3.133, 12.675], [5.68, 0.352, 10.961], [6.876, 3.673, 9.184], [5.668, 2.308, 6.786], [6.233, 10.153, 12.33], [1.818, 1.942, 10.396], [7.638, 4.477, 6.302], [7.422, 4.783, 10.198], [6.984, 2.12, 9.61], [7.037, 1.801, 6.046], [3.736, 7.984, 9.081], [9.811, 2.765, 11.957], [0.142, 10.326, 9.676], [4.227, 7.091, 6.675], [0.634, 2.072, 6.854], [2.06, 8.692, 7.156], [7.664, 9.587, 11.794], [2.427, 4.611, 12.31], [3.555, 5.748, 10.266], [8.661, 1.612, 11.684], [9.285, 0.072, 13.671], [5.34, 6.764, 13.765], [10.15, 5.696, 7.286], [8.019, 10.165, 14.643], [1.544, 3.213, 7.592], [5.978, 0.838, 9.433], [6.539, 0.26, 5.669], [0.088, 8.867, 8.988], [5.784, 6.479, 8.651], [7.687, 3.846, 7.8], [4.573, 2.698, 7.912], [4.8, 7.591, 12.549], [4.662, 6.838, 9.762], [0.469, 8.68, 7.406], [9.09, 5.178, 6.161], [5.466, 7.304, 11.086], [5.279, 3.87, 8.826], [6.699, 0.362, 13.767], [10.352, 9.984, 6.63], [3.145, 2.265, 11.268], [8.939, 0.051, 12.086], [9.738, 0.863, 8.761], [10.369, 6.847, 12.243], [5.798, 6.813, 7.044], [8.995, 5.277, 10.244], [4.536, 1.378, 8.867], [9.944, 0.983, 7.16], [3.575, 8.362, 7.492], [5.006, 9.192, 12.8], [6.461, 5.6, 6.215], [0.692, 2.03, 11.543], [6.073, 9.755, 6.885], [4.554, 3.272, 13.32], [9.519, 5.755, 8.779], [6.605, 8.215, 6.733], [3.15, 3.108, 7.251], [6.627, 10.364, 8.301], [1.504, 2.949, 9.179], [10.481, 7.232, 6.889], [4.401, 1.244, 22.836], [10.066, 8.257, 16.561], [0.899, 7.965, 24.226], [0.896, 9.219, 22.643], [2.265, 0.385, 20.586], [6.148, 5.381, 23.126], [7.796, 6.705, 16.88], [0.901, 6.494, 22.838], [6.147, 4.006, 24.596], [7.895, 9.221, 22.643], [9.648, 5.382, 23.126], [4.401, 2.714, 24.228], [10.19, 5.622, 16.162], [9.582, 6.499, 17.989], [0.831, 4.415, 20.414], [8.305, 0.297, 16.093], [7.898, 6.496, 22.836], [7.968, 5.892, 14.372], [0.282, 0.452, 18.343], [0.902, 3.968, 22.646], [2.686, 4.787, 15.556], [4.735, 0.062, 18.477], [9.366, 7.114, 14.898], [0.474, 1.141, 20.274], [9.333, 9.809, 17.677], [2.65, 1.566, 24.653], [2.648, 4.007, 24.604], [7.282, 2.68, 19.294], [8.107, 4.024, 20.516], [9.644, 1.567, 24.653], [2.651, 6.817, 24.654], [6.244, 4.965, 20.985], [9.83, 2.862, 20.513], [4.048, 3.474, 15.352], [8.109, 5.321, 18.875], [6.148, 9.257, 24.601], [7.899, 1.249, 22.827], [4.399, 6.496, 22.834], [4.682, 5.417, 18.88], [9.646, 0.131, 23.127], [4.439, 4.27, 20.469], [6.147, 6.815, 24.653], [9.649, 6.817, 24.652], [4.405, 9.22, 22.641], [4.396, 3.969, 22.645], [2.648, 0.131, 23.126], [4.591, 2.437, 19.783], [1.649, 2.827, 19.494], [0.898, 1.244, 22.843], [6.349, 6.456, 18.544], [4.4, 7.965, 24.226], [9.608, 5.344, 21.06], [2.649, 9.258, 24.595], [7.899, 2.715, 24.222], [6.137, 1.044, 19.42], [6.555, 7.815, 19.894], [7.899, 3.973, 22.64], [6.153, 1.564, 24.65], [7.898, 7.966, 24.227], [9.647, 4.009, 24.597], [6.151, 0.129, 23.125], [3.727, 2.011, 16.554], [0.624, 5.617, 18.833], [6.33, 6.338, 15.451], [7.923, 9.158, 20.51], [9.26, 8.262, 19.065], [0.899, 2.717, 24.23], [7.72, 10.332, 18.778], [2.65, 5.379, 23.13], [9.644, 9.258, 24.598], [9.537, -0.066, 20.985], [2.677, 5.156, 20.974], [7.754, 8.586, 14.755], [3.653, 8.345, 20.31], [2.67, 6.68, 17.352], [7.015, 3.948, 12.879], [5.044, 9.878, 15.986], [5.347, 7.273, 16.954], [3.067, 1.406, 18.593], [0.772, 4.271, 14.717], [9.766, 3.202, 13.47], [6.376, -0.026, 21.018], [2.228, 2.586, 13.922], [5.754, 4.468, 15.775], [8.139, 3.216, 16.714], [1.683, 10.185, 13.379]]}, "run_times": ["melt and quench of 2 cells with the learned potential PET-MAD, 64 runs (158 atoms): 3,027 to 5,849 s each on 4 vCPUs (AMD EPYC).", "r²SCAN relaxation, 123 runs (158 atoms): 144 to 1,060 s each on 16 vCPUs (AMD EPYC, Intel Xeon).", "HSE06 single point, 4 runs (158 atoms): 428 to 952 s each on 16 vCPUs (AMD EPYC, Intel Xeon)."]}